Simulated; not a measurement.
{"formula": "Ca2LaRu", "space_group": "Cmcm", "property": "orbital make-up of the electronic states", "method": {"name": "r²SCAN+rVV10, with Löwdin's projections of the states", "program": "our DFT code", "known_error": "In our tests on 61 crystals, our DFT code and VASP agreed within 0.05 eV on a centre and 1 point on a share nine times in ten, but another choice of orbitals often changes a share by 10 to 60% of itself, and typically moves a centre by 0.1 eV, or by 0.3 for an early metal's d and 0.7 for a metal's p."}, "notes": ["Our DFT code projects the states on free atoms' orbitals, made orthogonal by Löwdin's method, and our own script averages over energy, so counts and shares are approximate.", "A shell's centre is the mean energy of the middle 80% of its filled states, over all its element's atoms, and its marks are the means around their 10% and 90% points. Its count includes its share of the bonds, so a formally empty shell has one too.", "Energies are from the Fermi level, and states are counted down to −12 eV, or −17 for La 5d. A shell may have gaps between its marks, so its centre is a mean and needn't be a level. Weight in a distant band can pull a mark far out, and the centre too.", "Densities of states are of both spins, and are converged to about 5%, except beside narrow peaks and in dips. Those at the Fermi level are averaged over about 0.1 eV, so beside a steep edge they take in its tail.", "The rest of the states lies in shells that aren't named, such as most elements' outer s, or in no orbital, as between the atoms. Most metals' empty p shells aren't projected on, so their neighbours' counts and shares take in part of that weight.", "The empty d shell of Ca is projected on for the shares, and not for the counts.", "The d shells of Ca and La are wide enough to take in part of the neighbours' states, so their weight in the filled states and at the Fermi level can be too high.", "The f shell of La is empty in the free atom, so its count is mixed in from other states, and its weight in the filled states and at the Fermi level depends much on the projection."], "caution": "The crystal's structure or ground state is in some doubt; see the notes after the results.", "structure": {"cell": {"a": 3.918, "b": 12.928, "c": 9.835}, "sites": [["Ca", "8f", 0, 0.1487, 0.0736], ["La", "4c", 0, 0.4041, 0.25], ["Ru", "4c", 0, 0.7791, 0.25]], "relaxed_in": "r²SCAN+rVV10", "starting_structure": "a calculated one from the Open Quantum Materials Database"}, "values": {"filled_shells": {"La 5d": {"electrons_per_atom": 2.5, "centre_eV": -1.74, "lower_mark_eV": -2.8, "upper_mark_eV": -0.4}, "La 4f": {"electrons_per_atom": 0.3, "centre_eV": -1.61, "lower_mark_eV": -2.6, "upper_mark_eV": -0.6}, "Ru 4d": {"electrons_per_atom": 7.7, "centre_eV": -1.81, "lower_mark_eV": -2.7, "upper_mark_eV": -1.0}}, "states_at_the_fermi_level_per_eV_per_atom": 0.68, "mean_states_per_eV_per_atom_in_ranges_from_the_fermi_level": {"−1.5 to 0 eV": 0.88, "−0.3 to 0 eV": 0.5, "0 to 0.3 eV": 0.76, "0 to 1.5 eV": 0.93}, "shares_at_the_fermi_level_percent": {"Ca 3d": 33, "La 5d": 24, "Ru 4d": 14, "La 4f": 2, "the rest": 27}, "states_at_the_fermi_level_per_eV_per_atom_of_its_element": {"Ca 3d": 0.45, "La 5d": 0.65, "La 4f": 0.051, "Ru 4d": 0.39}}, "ground_state": {"method": "r²SCAN+rVV10", "program": "our DFT code", "energy_above_hull_meV_per_atom": 29, "magnetic_order": "none"}, "notes_on_the_results": {"notes": ["Within 1.5 eV of the Fermi level the density of states, per eV and atom and averaged over about 0.1 eV, is highest (2.30) at the lower end of that range. Within 1.5 eV of the Fermi level it is lowest (0.46) at −0.20 eV.", "The remaining notes are on the crystal's structure and ground state.", "The crystal lies 29 meV per atom above another structure of this formula, one from Alexandria in space group Pnma."]}, "run_times": {"this_property": ["Our DFT code, r²SCAN+rVV10 single point with density of states, 2 runs (8 atoms, 400 k-points, 2,268-point k-mesh for the density of states): 35 to 36 s each on 16 vCPUs (AMD EPYC).", "Of these, the runs added for the analysis of the shells (methods run: r²SCAN+rVV10) used 9.6 vCPU-minutes.", "Of these, the runs added for the analysis of the Fermi level (methods run: r²SCAN+rVV10) used 9.3 vCPU-minutes.", "A calculation may also rest on runs that weren't added for it."]}}